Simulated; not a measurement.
{"formula": "ErBiW2O9", "space_group": "Pnma", "property": "relaxed structure and ground state", "method": {"name": "r²SCANh", "program": "our DFT code", "in_general": "The crystal is relaxed with density functional theory in our DFT code, a plane-wave PAW code, using r²SCANh, a hybrid of r²SCAN with a tenth of exact exchange, with spin. DFT starts from a learned potential's guess (PET-MAD or PET-OMat) where that lies near the starting structure, and from the starting structure too where the guess goes far. A few collinear magnetic orders are tried wherever a moment survives, and the relaxation keeps the starting symmetry unless such an order lowers it. All this is at 0 K, for perfectly ordered crystals, without zero-point energy, spin–orbit coupling, a Hubbard U or long-range dispersion forces. Here r²SCAN relaxes each crystal first and searches its magnetic orders. r²SCANh then relaxes it again on a coarser k-mesh, and its energy is corrected to the usual mesh by the change that r²SCAN shows between the two. That leaves an error of about 2 meV per atom in an insulator, and up to 20 in a metal. Where both functionals give a crystal no moments and a gap of over 0.15 eV, and r²SCAN shows that the coarser mesh displaces its structure, that is corrected in the same way.", "caveats": ["Holding 4f in the core can leave false steps in formation energy against La and Lu, which keep it in the valence. We haven't measured them in r²SCANh. A frozen 4f shell overstates the lanthanides' contraction. In our r²SCAN tests against measured cells, insulators' volumes were typically 2% too large with Pr or Nd and 1 to 2% too small with Dy to Tm, against 0.5% too large with Y, La or Lu.", "Spin–orbit coupling, which is left out, may narrow this gap. In our tests on 266 insulators with bismuth, pooled over methods from PBE and r²SCAN to hybrids and G₀W₀, it took 0.45 eV off the gap in the median, and up to 1.7.", "Our PAW files hold the 4f electrons of Er in the core, as those of a trivalent ion, so its 4f moments and levels are left out unless a method treats that shell by name."]}, "notes": ["Er is calculated as trivalent, with its 4f electrons held in the core, so their moment and levels are left out. Its PAW file is pslibrary's, regenerated by Quantum ESPRESSO 7.5's atomic code with an added f projector that was set by agreement with VASP.", "Holding 4f in the core can leave false steps in formation energy against La and Lu, which keep it in the valence. We haven't measured them in r²SCANh. A frozen 4f shell overstates the lanthanides' contraction. In our r²SCAN tests against measured cells, insulators' volumes were typically 2% too large with Pr or Nd and 1 to 2% too small with Dy to Tm, against 0.5% too large with Y, La or Lu."], "values": {"volume_Å3_per_atom": 13.48, "density_g_per_cm3": 8.42, "band_gap_eV": 4.09, "least_direct_gap_eV": 4.27, "magnetic_order_without_4f_moments": "none"}, "structure": {"cell": {"a": 31.783, "b": 5.612, "c": 3.929}, "sites": [["Er", "4c", 0.1678, 0.25, 0.2365], ["Bi", "4c", 0.0277, 0.25, 0.7905], ["W", "4c", 0.2937, 0.25, 0.2953], ["W", "4c", 0.42, 0.25, 0.7904], ["O", "4c", 0.2387, 0.25, 0.2283], ["O", "4c", 0.2977, 0.25, 0.7467], ["O", "4c", 0.4263, 0.25, 0.2437], ["O", "8d", 0.029, 0.5218, 0.2368], ["O", "8d", 0.114, 0.5015, 0.2357], ["O", "8d", 0.1788, 0.0281, 0.7318]], "relaxed_in": "r²SCANh", "starting_structure": "a calculated one from the Materials Project", "before_relaxation": {"space_group": "Pnma", "cell": {"a": 32.713, "b": 5.749, "c": 3.916}, "sites": [["Er", "4c", 0.1672, 0.25, 0.2399], ["Bi", "4c", 0.0267, 0.25, 0.7732], ["W", "4c", 0.2934, 0.25, 0.2684], ["W", "4c", 0.42, 0.25, 0.7629], ["O", "4c", 0.2382, 0.25, 0.2359], ["O", "4c", 0.2977, 0.25, 0.7479], ["O", "4c", 0.4267, 0.25, 0.2486], ["O", "8d", 0.0294, 0.5198, 0.2442], ["O", "8d", 0.1143, 0.5002, 0.2429], ["O", "8d", 0.1787, 0.0309, 0.7379]]}}, "notes_on_the_results": {"notes": ["Relaxed ErBiW₂O₉: space group Pnma, 52 atoms in the primitive cell, 13.48 Å³ per atom, 8.42 g/cm³", "Neighbours: Er has 7 O at 2.22 to 2.37 Å [2 more O at 3.01 Å]. Bi has 6 O (2 at 2.21, 2 at 2.32 and 2 at 2.66 Å) [2 more O at 3.17 Å]. W1 has 5 O (4 at 1.77 to 1.81 and 1 at 2.16 Å) [WO₅ trigonal bipyramid]. W2 has 6 O (3 at 1.78 to 1.79 and 3 at 2.07 to 2.16 Å) [WO₆ octahedron, uneven bonds, angles 76 to 103°]. O1 and O5 have 1 W at 1.77 to 1.78 Å and 1 Er at 2.22 to 2.26 Å. O2 and O3 have 2 W (1 at 1.78 to 1.79 and 1 at 2.16 Å) (168 to 173° apart). O4 has 1 W at 2.07 Å and 3 Bi (1 at 2.21, 1 at 2.32 and 1 at 2.66 Å). O6 has 1 W at 1.81 Å and 2 Er at 2.34 and 2.37 Å. The shortest Bi–W distance is 3.44 Å, Er–W 3.52 Å, Bi–Bi 3.70 Å, Er–Er 3.93 Å and W–W 3.93 Å.", "Formation energy: −2.498 eV per atom, from hcp Er (space group P6_3/mmc), rhombohedral Bi (space group R-3m), bcc W (space group Im-3m) and O₂ molecules.", "Magnetism: no moments. Er's 4f moment is left out, since its 4f electrons are held in the core.", "r²SCAN had relaxed the crystal to 13.57 Å³ per atom.", "Band gap (r²SCANh): 4.09 eV, indirect, from a point near k = (0, 0.4, 0.5) to Γ. The least direct gap is 4.27 eV, at a point near k = (0, 0.23, 0). Spin–orbit coupling, which is left out, may narrow this gap. In our tests on 266 insulators with bismuth, pooled over methods from PBE and r²SCAN to hybrids and G₀W₀, it took 0.45 eV off the gap in the median, and up to 1.7. On this structure r²SCAN's gap is 3.32 eV, and its least direct gap is 3.55 eV. Here k is in the reciprocal axes of the conventional cell."]}, "run_times": {"this_calculation": ["The learned potential PET-OMat, first guess at the structure, which DFT may not use (52 atoms): 13 s on 4 vCPUs (AMD EPYC).", "Our DFT code, r²SCAN single point, 3 runs (52 atoms): from 25 s to 68 s (both of those: 60 k-points) on 16 vCPUs, summing to 2.0 min.", "Our DFT code, r²SCAN single point (52 atoms, 12 k-points): 64 s on 4 vCPUs (Intel Xeon).", "Our DFT code, r²SCAN relaxation (52 atoms, 20 k-points, 10 steps): 31 s on 16 vCPUs (AMD EPYC).", "Our DFT code, r²SCANh relaxation (52 atoms, 12 k-points, 7 steps): 13 min on 32 vCPUs (AMD EPYC).", "Our DFT code, r²SCAN single point with band energies, 2 runs (52 atoms, 20 k-points): 26 s (bands at 23 k-points) and 55 s (bands at 51 k-points) on 16 vCPUs (AMD EPYC).", "Our DFT code, r²SCANh single point with band energies (52 atoms, 18 k-points, bands at 6 k-points): 5.7 min on 32 vCPUs (AMD EPYC).", "Together these used 11 vCPU-hours."]}}